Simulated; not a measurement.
{"formula": "C2H9BKN", "space_group": "P2_1/c", "property": "point defect", "of": {"defect": "K vacancy"}, "method": {"name": "r²SCAN+rVV10 supercell at one k-point, searched from several starting structures in PBEsol, corrected for its size, and set against HSE06's band edges", "program": "VASP 6.6.1, with our DFT code for the band edges and the permittivity, and pydefect 0.10.1 for the correction"}, "notes": ["Charges from +3 to −1 were calculated, in a supercell of 112 atoms whose images lie 10.7 Å apart. There, at one mean-value k-point, away from Γ, VASP relaxed 14 defect structures with PBEsol, and then, with r²SCAN+rVV10, the best at each charge that the defect held. A relaxation stops, often at its first step in the second functional, once it is predicted to gain under 4 meV more in the first or 8 meV in the second, and that gain is counted. One that runs out of steps may have up to 50 meV left. The size correction (after Kumagai and Oba) uses a static permittivity of 3.4 to 3.7 by axis.", "The remaining notes are on the crystal's structure and ground state.", "The gap in r²SCAN+rVV10 is typically 20 to 30% too narrow, by our tests."], "caution": "Some of these results are doubtful; see the notes after them.", "structure": {"cell": {"a": 10.645, "b": 5.347, "c": 9.373, "beta": 95.32}, "sites": [["K", "4e", 0.1387, 0.0264, 0.1841], ["B", "4e", 0.1524, 0.4984, 0.3454], ["C", "4e", 0.3493, 0.1884, 0.9624], ["C", "4e", 0.3632, 0.5868, 0.2664], ["N", "4e", 0.2856, 0.0976, 0.8294], ["H", "4e", 0.092, 0.1617, 0.905], ["H", "4e", 0.0971, 0.5396, 0.2257], ["H", "4e", 0.1509, 0.6958, 0.4172], ["H", "4e", 0.2925, 0.1671, 0.5081], ["H", "4e", 0.3201, 0.6427, 0.1606], ["H", "4e", 0.3679, 0.039, 0.0438], ["H", "4e", 0.377, 0.7578, 0.3333], ["H", "4e", 0.4413, 0.2296, 0.4459], ["H", "4e", 0.4572, 0.5125, 0.2519]], "relaxed_in": "r²SCAN+rVV10", "starting_structure": "a measured one from the Crystallography Open Database"}, "values": {"stable_charges": null, "transition_levels": null, "formation_energy_with_fermi_level_at_valence_band_top_eV": null, "formation_energy_with_fermi_level_in_mid_gap_eV": null}, "ground_state": {"method": "r²SCAN+rVV10", "program": "our DFT code", "energy_above_hull_meV_per_atom": 138, "magnetic_order": "none"}, "notes_on_the_results": {"notes": ["The band edges are HSE06's, by our DFT code, 5.0 eV apart. Aligned by the mean electrostatic potential, HSE06's valence-band top lies 0.60 eV below r²SCAN+rVV10's, and its conduction-band bottom 0.37 eV above r²SCAN+rVV10's, whose gap is 4.05 eV with the supercell's settings. Unless it is said below, a deep level stays put while those edges move, so its depth changes by that edge's shift.", "The defect's levels aren't settled, since at a charge of +2 and +1 a run didn't finish or didn't settle, and at a charge of +3 the whole cell rearranged. Started from the same rearrangement, the perfect supercell gains nothing that matters in PBEsol, so the rearrangement is the defect's own, and reaches too far for this cell.", "The study goes on without counting those runs of the defect, so none of the numbers below is settled. That leaves no calculated state at a charge of +1, though one there may be stable. It may lie far lower, so any formation energy below may be far too high, and any charge beyond those that were calculated is a guess. As the Fermi level rises through the gap, the defect's charge goes from 0 to −1. (0/−1) lies 1.42 eV above the valence-band top and 3.60 eV below the conduction-band bottom.", "At a charge of 0, with one unpaired electron and 61% of the atoms' spin on two N, its 12 nearest H (at first 2.67 to 3.13 Å away) move by up to 0.3 Å outwards and 0.3 Å inwards, its nearest N (at first 2.82 Å away) moves about 0.2 Å outwards, and its 4 nearest B (at first 2.94 to 3.20 Å away) move by up to 0.1 Å outwards and 0.1 Å inwards. At a charge of −1, its 12 nearest H (at first 2.67 to 3.13 Å away) move by up to 0.2 Å outwards and 0.2 Å inwards, its nearest N (at first 2.82 Å away) moves by under 0.05 Å on average, and its 4 nearest B (at first 2.94 to 3.20 Å away) move by up to 0.2 Å outwards and 0.1 Å inwards.", "Formation energy, not settled: 2.20 eV with the Fermi level in mid-gap (3.29 eV at the valence-band top and −0.31 eV at the conduction-band bottom), with a chemical potential, counted from the element at 0 K, of −0.30 eV for K, in equilibrium with solid CH₄ from the Materials Project, solid KH from the Materials Project and solid KC₈ from the Materials Project. By these energies the crystal can't form from H₂ and N₂ at 1000 K and 1 bar (−0.71 eV for H and −1.03 eV for N), so, of the growths that its competing phases allow, the one that needs the least of those gases is taken, whether or not it is the best. Where the energy is below zero, the defect would form until it had moved the Fermi level. These energies put the crystal 138 meV per atom above its competing phases of other formulas, so it is taken as level with them, which narrows the chemical potentials' range or fixes them.", "At a charge of 0 the defect can capture an electron from the conduction-band bottom, which frees 3.60 eV. Its luminescence isn't settled, since its levels aren't, so these numbers are only for information. The atoms then move, by 2.5 amu^½ Å in mass-weighted distance, and give 0.50 eV to phonons, so the emission peaks at 3.11 eV. Of that relaxation, 0.19 eV is the correction for the cell's size, mostly for the ions' polarisation beyond it. The motion and its forces are only those within the cell. By the forces that set off that motion, the phonons' mean energy is 98 meV, and so the Huang–Rhys factor is 5.1. That makes the band 0.52 eV wide at half its height in the cold, and 0.53 eV at 300 K. The two states' parabolas cross 4.8 eV up, which is the classical barrier to capture without light. Any error in HSE06's gap passes into these energies.", "At a charge of +3 and +2 at least one starting structure didn't settle, or rearranged the whole cell, and is left out.", "The remaining notes are on the crystal's structure and ground state.", "Its volume ends 7% smaller than in the measured structure from which it began. The calculation leaves out thermal and zero-point expansion."], "on_the_method": {"known_error": "This sort of defect wasn't checked systematically, but donors' levels deeper than 0.1 eV were 0.4 eV from measured ones on average, and anion vacancies' 0.6 eV; formation energies were 0.5 eV off for Schottky and Frenkel pairs, nearly all in halides, and a like calculation of neutral oxygen vacancies was 0.8 eV off."}}, "run_times": {"this_property": ["Our DFT code, r²SCAN single point, 2 runs (56 atoms): 7 s (24 k-points) and 13 s (80 k-points) on 16 vCPUs (AMD EPYC).", "Our DFT code, r²SCAN single point with band energies, 2 runs (56 atoms, 24 k-points): 8 s (bands at 10 k-points) and 13 s (bands at 55 k-points) on 16 vCPUs (AMD EPYC).", "Our DFT code, HSE06 single point (56 atoms, 12 k-points): 68 s on 16 vCPUs (AMD EPYC).", "Our DFT code, r²SCAN single point with band energies (56 atoms, 48 k-points, bands at 4 k-points): 26 s on 16 vCPUs (Intel Xeon).", "Our DFT code, r²SCAN DFPT Γ-point phonons, permittivity and Born charges with their ground state (56 atoms, 24 k-points, further k-points of its own for the field's response): 1.8 min on 16 vCPUs (Intel Xeon).", "pydefect, finite-size charge corrections, 16 runs: 2 to 3 s each on 4 vCPUs, summing to 34 s.", "Its runs, timed or not, include those on the perfect crystal, and any on an element, but not those behind its hull of competing phases."]}}